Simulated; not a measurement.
{"formula": "Nb3AlC", "space_group": "Cmcm", "property": "orbital make-up of the electronic states", "method": {"name": "r²SCAN, with Löwdin's projections of the states", "program": "our DFT code", "known_error": "In our tests on 61 crystals, our DFT code and VASP agreed within 0.05 eV on a centre and 1 point on a share nine times in ten, but another choice of orbitals often changes a share by 10 to 60% of itself, and typically moves a centre by 0.1 eV, or by 0.3 for an early metal's d and 0.7 for a metal's p."}, "notes": ["Our DFT code projects the states on free atoms' orbitals, made orthogonal by Löwdin's method, and our own script averages over energy, so counts and shares are approximate.", "A shell's centre is the mean energy of the middle 80% of its filled states, over all its element's atoms, and its marks are the means around their 10% and 90% points. Its count includes its share of the bonds, so a formally empty shell has one too.", "Energies are from the Fermi level, and states are counted down to −17 eV. A shell may have gaps between its marks, so its centre is a mean and needn't be a level. Weight in a distant band can pull a mark far out, and the centre too.", "Densities of states are of both spins, and are converged to about 5%, except beside narrow peaks and in dips. Those at the Fermi level are averaged over about 0.1 eV, so beside a steep edge they take in its tail.", "The rest of the states lies in shells that aren't named, such as most elements' outer s, or in no orbital, as between the atoms. Most metals' empty p shells aren't projected on, so their neighbours' counts and shares take in part of that weight."], "values": {"filled_shells": {"Nb 4d": {"electrons_per_atom": 4.1, "centre_eV": -2.55, "lower_mark_eV": -6.0, "upper_mark_eV": -0.6}, "Al 3p": {"electrons_per_atom": 2.2, "centre_eV": -2.58, "lower_mark_eV": -5.4, "upper_mark_eV": -1.1}, "C 2p": {"electrons_per_atom": 3.2, "centre_eV": -4.26, "lower_mark_eV": -5.6, "upper_mark_eV": -2.5}}, "states_at_the_fermi_level_per_eV_per_atom": 0.41, "mean_states_per_eV_per_atom_in_ranges_from_the_fermi_level": {"−1.5 to 0 eV": 0.59, "−0.3 to 0 eV": 0.46, "0 to 0.3 eV": 0.4, "0 to 1.5 eV": 0.55}, "shares_at_the_fermi_level_percent": {"Nb 4d": 87, "Al 3p": 5, "C 2p": 3, "the rest": 5}, "states_at_the_fermi_level_per_eV_per_atom_of_its_element": {"Nb 4d": 0.59, "Al 3p": 0.099, "C 2p": 0.066}}, "structure": {"cell": {"a": 3.247, "b": 10.867, "c": 8.532}, "sites": [["Nb", "4c", 0, 0.0462, 0.25], ["Nb", "8f", 0, 0.3687, 0.0468], ["Al", "4c", 0, 0.7453, 0.25], ["C", "4a", 0, 0, 0]], "relaxed_in": "r²SCAN", "starting_structure": "a calculated one from the Alexandria database"}, "ground_state": {"method": "r²SCAN", "program": "our DFT code", "energy_above_hull_meV_per_atom": 5, "magnetic_order": "none"}, "notes_on_the_results": {"notes": ["Within 1.5 eV of the Fermi level the density of states, per eV and atom and averaged over about 0.1 eV, is highest (0.85) at +1.40 eV. Within 1.5 eV of the Fermi level it is lowest (0.38) at +0.10 eV."]}, "run_times": {"this_property": ["Our DFT code, r²SCAN single point with density of states (10 atoms, 484 k-points, 3,528-point k-mesh for the density of states): 28 s on 16 vCPUs (AMD EPYC)."]}}